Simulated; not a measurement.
{"formula": "NiCo2S4", "space_group": "Fd-3m", "property": "pair of antisites", "of": {"defect": "Co and Ni on each other's sites", "charge": 0}, "method": {"name": "r²SCAN supercell, relaxed in a fixed cell", "program": "dft", "known_error": "It wasn't checked against measurement; in our tests larger cells changed it by up to 0.52 eV, and may change it by more where the two atoms aren't neighbours or leave their sites."}, "notes": ["Two nearby atoms of unlike elements, from among Co and Ni, were exchanged in a supercell of 56 atoms that repeats every 9.3 Å, and all atoms were relaxed in the fixed cell."], "structure": {"origin_choice": 2, "cell": {"a": 9.299}, "sites": [["Ni", "8a", 0.125, 0.125, 0.125], ["Co", "16d", 0.5, 0.5, 0.5], ["S", "32e", 0.259, 0.259, 0.259]], "relaxed_in": "r²SCAN", "starting_structure": "a calculated one from the Materials Project"}, "values": {"energy_to_exchange_two_nearby_atoms_eV": 0.26}, "ground_state": {"method": "r²SCAN", "program": "dft", "energy_above_hull_meV_per_atom": 0, "magnetic_order": "none"}, "notes_on_the_results": {"notes": ["The pair is Co–Ni (3.86 Å), whose exchange takes 0.26 eV.", "The mean distance to the atoms that were nearest to each site goes from 2.24 to 2.27 Å with Ni on Co's site (6 S) and from 2.16 to 2.19 Å with Co on Ni's site (4 S).", "The exchanged atoms' moments: Co +1.7 μB, against +0.0 on its own site. Each is counted in a sphere whose size follows the atom's shortest bond, so part of a change can come from that. It has a moment of 1.17 μB.", "A learned potential (PET-OMat) gave DFT its first guess, and found no other low minimum by pushing the atoms around this pair, leaving aside any in which it goes back."]}, "run_times": {"this_property": ["The learned potential PET-OMat, relaxations of a supercell with an antisite pair (56 atoms, 1 defect position): 43 s on 16 vCPUs (AMD EPYC).", "r²SCAN relaxation in a fixed cell, 3 runs (56 atoms, 3×3×3 k-mesh): from 25 s (3 steps) to 1.8 min (spin-polarised, 5 steps) on 16 vCPUs (AMD EPYC), summing to 2.8 min.", "r²SCAN single point, 2 runs (56 atoms, spin-polarised): 77 s (3×3×3 k-mesh) and 7.7 min (256 k-points) on 16 vCPUs (AMD EPYC).", "r²SCAN single point, 2 runs (14 atoms): 8 s (108 k-points) and 18 s (1,024 k-points) on 4 vCPUs (AMD EPYC).", "Together these used 3.4 vCPU-hours.", "Its runs, timed or not, include those on the perfect crystal."]}}